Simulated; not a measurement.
{"formula": "Pb3(PO4)2", "space_group": "C2/c", "property": "lattice thermal conductivity", "of": {"temperature_K": 600}, "method": {"name": "the phonons' Boltzmann equation with three-phonon, four-phonon and isotope scattering, and wave-like tunnelling between branches, on forces from r²SCAN", "program": "The DFT code, phono3py 4.13 and FourPhonon 1.3, with our own scripts for the force constants", "known_error": "In our tests near 300 K, some in PBEsol, crystals that were too anharmonic for this method or had imaginary modes came out at 0.3 to 4 times the measured value."}, "notes": ["An element's sites are numbered in the order in which the structure lists them.", "Wavevectors q are in the reciprocal axes of the conventional cell.", "The vibrations are calculated without spin–orbit coupling, which can shift them with such heavy atoms.", "The remaining notes are on the crystal's structure and ground state.", "The gap in r²SCAN is typically 20 to 30% too narrow, by our tests.", "With spin–orbit coupling a gap in r²SCAN is usually too narrow, so it needn't be nearer the real one than the gap without."], "caution": "Some of these results are doubtful; see the notes after them.", "structure": {"cell": {"a": 11.008, "b": 8.802, "c": 8.897, "beta": 113.11}, "sites": [["Pb", "4e", 0, 0.0869, 0.25], ["Pb", "8f", 0.1474, 0.4538, 0.9389], ["P", "8f", 0.2133, 0.2017, 0.6994], ["O", "8f", 0.134, 0.3022, 0.2374], ["O", "8f", 0.1589, 0.0817, 0.5612], ["O", "8f", 0.1579, 0.3609, 0.6429], ["O", "8f", 0.1734, 0.157, 0.8429]], "relaxed_in": "r²SCAN", "starting_structure": "a measured one from the Crystallography Open Database"}, "values": {"conductivity_W_per_m_K": null}, "ground_state": {"method": "r²SCAN", "program": "dft", "energy_above_hull_meV_per_atom": 0, "magnetic_order": "none"}, "notes_on_the_results": {"notes": ["The conductivity isn't settled, since at 600 K the calculated widths of its phonons are on average 20.5% of their frequencies, counting none as over 100%, and we trust this perturbation theory only up to 8%. Without four-phonon scattering, whose calculated rates are unsure once they are so high, the mean width would be 10.2%. The fitted force constants give no imaginary phonon.", "The solution itself came to 0.68 W/(m K), as a mean over directions. That and the figures below may be far off, and count as no values. In our tests, crystals that were too anharmonic mostly came out at 0.4 to 0.9 times their measured conductivities, but CuI at 4 times. The force constants were fitted to the forces in 70 randomly displaced supercells, with Born charges found by perturbation theory with r²SCAN.", "By direction, the solution came to 0.62 W/(m K) along a, 0.72 along b and 0.68 along c.", "The heat capacity is 2.43 MJ/(m³ K). In displacements as large as classical thermal motion's, the cubic forces are 19% of the harmonic ones. The strongest bonds set that figure, which says little of a loosely held atom. Over all the modes, most of which carry little heat, the phonons' widths are on average 20.5% of their frequencies, and would be 10.2% without four-phonon scattering. Four-phonon collisions make 44% of the scattering of those that carry the heat.", "Half of the heat is carried by phonons below 46 cm⁻¹, and nine tenths below 522, in a spectrum that reaches 1099 and whose widest gap runs from 600 to 918. Half is carried by free paths of over 0.45 nm, in modes that hold 3.9% of the heat capacity. Half is carried by phonons that are faster than 1.3 km/s, and half by those that live longer than 0.56 ps. These medians follow whichever modes still carry the heat, so more scattering can raise them.", "By frequency, in steps of 100 cm⁻¹ from zero, the shares of the heat are 64, 8, 7, 4, 6 and 7%, with 4% above 600. By branch, counted from the lowest at each wavevector, the first 6 carry 20, 14, 10, 2, 4 and 2%, and the other 72 together 49%.", "These are the 8 modes with the largest shares of the heat on this mesh of 250 wavevectors, each with its number of equivalent wavevectors, its frequency, speed and lifetime, and their joint share: branch 3 at q = (1/5, 0, 0), ×2, 19 cm⁻¹, 2.9 km/s, 5.9 ps, 4.5%; branch 1 at q = (1/5, 1/5, 0), ×4, 18 cm⁻¹, 1.7 km/s, 4.9 ps, 2.8%; branch 1 at q = (1/5, 0, −1/5), ×2, 14 cm⁻¹, 1.8 km/s, 5.9 ps, 2.1%; branch 1 at q = (0, 0, 1/5), ×2, 13 cm⁻¹, 1.7 km/s, 6.1 ps, 1.9%; branch 1 at q = (1/5, 0, 0), ×2, 10 cm⁻¹, 1.5 km/s, 8.1 ps, 1.6%; branch 2 at q = (1/5, 0, −1/5), ×2, 19 cm⁻¹, 2.1 km/s, 2.6 ps, 1.3%; branch 1 at q = (0, 1/5, 1/5), ×4, 16 cm⁻¹, 1.7 km/s, 2.3 ps, 1.3%; branch 3 at q = (0, 1/5, 0), ×2, 26 cm⁻¹, 3.1 km/s, 1.1 ps, 1.2%. The modes nearest Γ also stand for the longer waves that the mesh misses, so their shares, and those of the lowest frequencies, depend on the mesh. The four-phonon rates are sampled at random, so the lifetime and share of a mode that is scattered mostly that way can be far off.", "It would be 22% higher without four-phonon scattering, the same with one isotope of each element, and the same by relaxation times. Tunnelling between modes gives 79% of it, or 0.54 W/(m K), which is left out of the shares of the heat above. Our own correction for the longest sound waves, which phono3py's mesh samples poorly, gives 2% of the conductivity. In grains of 100 nm, whose walls scatter every phonon, it is 0.67 W/(m K), or 99% as much. That includes 0.54 W/(m K) of tunnelling, which was calculated again with the walls' scattering added to the modes' widths. Of the heat in those grains, tunnelling aside, half is carried below 50 cm⁻¹ and nine tenths below 524, and the lowest three branches carry 42%. With tunnelling, the conductivity within such a grain is 0.61 W/(m K) along a, 0.72 along b and 0.68 along c. Tunnelling isn't calculated again for the mean values without four-phonon scattering and with one isotope of each element, but is held at 0.54 W/(m K).", "By the fitted force constants, the lowest optical mode at Γ is 34 cm⁻¹, moving the atoms mostly along c, with 84% of its kinetic energy on Pb (83% on Pb1) and 14% on O; and the lowest mode of the waves that double the cell, at the zone-boundary point q = (1, 0, 0), is 13 cm⁻¹, moving the atoms mostly along b, with 84% of its kinetic energy on Pb (77% on Pb2) and 10% on O. Under 40 cm⁻¹ the fit can be off by tens of cm⁻¹, and can hide a weak instability. A mode can be low because its atoms are heavy, so these shares needn't show which atom is held most loosely.", "At 600 K its phonons are strongly damped. Heat then also shifts their frequencies, which is left out, and can change the value by a third or more. The widths and the four-phonon share may be too high, and the conductivity too low, since the crystal has stiff bonds, with phonons up to 1099 cm⁻¹, and where such bonds swing, as in a molecular ion, this method can overstate four-phonon scattering.", "A separate calculation of its harmonic spectrum, by frozen waves, found no imaginary mode at its own wavevectors."]}, "run_times": {"this_property": ["Drawing of randomly displaced supercells: 3 s on 4 vCPUs (AMD EPYC).", "r²SCAN single point, 74 runs: from 9 s (78 atoms, 4 k-points) to 41 s (130 atoms, 6 k-points) on 16 vCPUs (AMD EPYC), summing to 21 min.", "r²SCAN DFPT permittivity and Born charges with their ground state (26 atoms, 30 k-points, further k-points of its own for the field's response): 26 s on 16 vCPUs (AMD EPYC).", "phono3py and FourPhonon, phonon Boltzmann transport with three-phonon scattering and randomly sampled four-phonon processes, after a fit of force constants to given forces (26 atoms, 250 three-phonon q-points): 11 min on 16 vCPUs (AMD EPYC).", "Together these used 8.8 vCPU-hours."]}}